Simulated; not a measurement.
{"formula": "Sr2Au3", "space_group": "Cmcm", "property": "Bader charges", "method": {"name": "r²SCAN, with Bader's analysis of the density", "program": "our DFT code", "known_error": "In our tests on over 100 crystals, our DFT code's and VASP's mean charges of an element differed by 0.01 e in the median, and by about 0.3 e at most, in perchlorates, where our DFT code's match a calculation with all the electrons."}, "notes": ["Sites are numbered by element in the order of the structure's list, and are given only where an element's atoms differ by 0.05 e or more.", "A Bader charge is not an oxidation state: in a salt it's usually smaller, and in an alloy it also counts how the atoms share the space.", "Our own script averages the atoms' charges, and gives any maximum of the density on a bond between two like atoms of a non-metal or metalloid to those atoms.", "Electrons between the atoms, as in an electride, count as an atom's unless the density has a maximum there.", "The values leave out spin–orbit coupling."], "structure": {"cell": {"a": 4.102, "b": 28.784, "c": 4.636}, "sites": [["Sr", "4c", 0, 0.0703, 0.25], ["Sr", "4c", 0, 0.7962, 0.25], ["Au", "4c", 0, 0.3803, 0.25], ["Au", "4c", 0, 0.4751, 0.25], ["Au", "4c", 0, 0.679, 0.25]], "relaxed_in": "r²SCAN", "starting_structure": "a calculated one from the Alexandria database"}, "values": {"mean_charges_e": {"Sr": 1.42, "Au": -0.95}, "charges_of_unlike_sites_e": {"Sr1": 1.48, "Sr2": 1.36, "Au1": -0.87, "Au2": -0.78, "Au3": -1.2}, "mean_basin_volumes_Å3": {"Sr": 20.0, "Au": 32.3}}, "ground_state": {"method": "r²SCAN", "program": "our DFT code", "energy_above_hull_meV_per_atom": 10, "magnetic_order": "none"}, "run_times": {"this_property": ["Our DFT code, r²SCAN single point with Bader charges (10 atoms, 432 k-points): 13 s on 16 vCPUs (AMD EPYC)."]}}